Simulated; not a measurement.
{"series": "Core levels after a step on α-cristobalite SiO₂(101) with 4.9 single silanols per nm²: first Ta(NMe₂)₅ binds at O–H and loses NMe₂ as HNMe₂; and in this step HY replaces the grafted group's NMe₂ with Y, releasing HNMe₂", "what_changes": "the molecule HY", "about": "These values are gathered from the members' own records, and the series may have further members that aren't given here. A pair of members is compared in the methods that have both. The methods disagree on it if two put it in opposite orders, each by more than any stated margin, and it's otherwise too close to tell if one is within that margin. Signs are counted likewise. A percentage is null where the mean size is within the margin. Agreement between methods doesn't show that they're right.", "quantities": [{"quantity": "Ta 4f7/2 binding energy from the clean face's vacuum level, in eV", "methods_and_checks": ["Plane-wave PAW DFT in VASP 6.6.1, as the difference of total energies with and without a core hole, corrected on a surface for the hole's periodic images. Each functional takes the same structure, which r²SCAN+rVV10 in our DFT code relaxed, mostly from a learned potential's proposal. Each element's binding energies are tied to one measured line, so the functionals' agreement on their size shows little, and it's their changes between members that test them. The runs have a frozen core, and on our test molecules r²SCAN's 2p shifts of Al, Si, P and S were on average 6 to 7% larger than all-electron PySCF's, by up to 0.6 eV, and some metals' were off by as large a share or more. A small shift whose initial- and final-state parts nearly cancel can be off by a larger one. A member with unlike atoms of an element gives the sort that its note names. Unless the quantity names an element, that atom can be of another element from one member to the next, as the one that binds comes first. Outside metals each face has its own zero, its vacuum level, so a change of binding energy between faces includes that of their potentials, and spectra wouldn't show it as it stands. Members can differ in their site and coverage, and their own records have the known errors."], "members": [{"member": "H₂O", "note": "4f7/2 of Ta in C6H19N3OTa, bonded to 3 N and O, and to O of the surface; its sort is unchecked against measurements", "r²SCAN": 30.75, "HSE06": 30.72, "PBEsol": 30.23}, {"member": "NH₃", "note": "4f7/2 of Ta in C6H20N4Ta, bonded to 4 N, and to O of the surface; its sort is unchecked against measurements", "r²SCAN": 30.68, "HSE06": 30.65, "PBEsol": 30.16}], "agreement": {"margin": 0.1, "all methods": {"on_each_member's_sign": {"agree": 2, "disagree": 0}, "on_each_pair's_order": {"agree": 0, "disagree": 0, "too_close_to_tell": 1}}, "HSE06 against r²SCAN": {"on_each_member's_sign": {"agree": 2, "disagree": 0}, "on_each_pair's_order": {"agree": 0, "disagree": 0, "too_close_to_tell": 1}, "mean_difference": -0.03, "mean_absolute_difference_as_percent_of_the_mean_size": 0.1, "mean_absolute_difference_in_changes_between_members_as_percent_of_their_mean_size": null}, "PBEsol against r²SCAN": {"on_each_member's_sign": {"agree": 2, "disagree": 0}, "on_each_pair's_order": {"agree": 0, "disagree": 0, "too_close_to_tell": 1}, "mean_difference": -0.52, "mean_absolute_difference_as_percent_of_the_mean_size": 1.7, "mean_absolute_difference_in_changes_between_members_as_percent_of_their_mean_size": null}}}, {"quantity": "N 1s binding energy from the clean face's vacuum level, in eV", "methods_and_checks": ["Plane-wave PAW DFT in VASP 6.6.1, as the difference of total energies with and without a core hole, corrected on a surface for the hole's periodic images. Each functional takes the same structure, which r²SCAN+rVV10 in our DFT code relaxed, mostly from a learned potential's proposal. Each element's binding energies are tied to one measured line, so the functionals' agreement on their size shows little, and it's their changes between members that test them. The runs have a frozen core, and on our test molecules r²SCAN's 2p shifts of Al, Si, P and S were on average 6 to 7% larger than all-electron PySCF's, by up to 0.6 eV, and some metals' were off by as large a share or more. A small shift whose initial- and final-state parts nearly cancel can be off by a larger one. A member with unlike atoms of an element gives the sort that its note names. Unless the quantity names an element, that atom can be of another element from one member to the next, as the one that binds comes first. Outside metals each face has its own zero, its vacuum level, so a change of binding energy between faces includes that of their potentials, and spectra wouldn't show it as it stands. Members can differ in their site and coverage, and their own records have the known errors."], "members": [{"member": "H₂O", "note": "1s of N in C6H19N3OTa, bonded to 2 C and Ta; the mean of 1 at 403.60 and 2 at 404.03 in r²SCAN; its sort is unchecked against measurements", "r²SCAN": 403.89, "HSE06": 403.95, "PBEsol": 404.04}, {"member": "NH₃", "note": "1s of N in C6H20N4Ta, bonded to 2 H and Ta; its sort is unchecked against measurements", "r²SCAN": 403.49, "HSE06": 403.53, "PBEsol": 403.52}], "agreement": {"margin": 0.1, "all methods": {"on_each_member's_sign": {"agree": 2, "disagree": 0}, "on_each_pair's_order": {"agree": 1, "disagree": 0}}, "HSE06 against r²SCAN": {"on_each_member's_sign": {"agree": 2, "disagree": 0}, "on_each_pair's_order": {"agree": 1, "disagree": 0}, "mean_difference": 0.05, "mean_absolute_difference_as_percent_of_the_mean_size": 0.0, "mean_absolute_difference_in_changes_between_members_as_percent_of_their_mean_size": 5.0}, "PBEsol against r²SCAN": {"on_each_member's_sign": {"agree": 2, "disagree": 0}, "on_each_pair's_order": {"agree": 1, "disagree": 0}, "mean_difference": 0.09, "mean_absolute_difference_as_percent_of_the_mean_size": 0.0, "mean_absolute_difference_in_changes_between_members_as_percent_of_their_mean_size": 30.0}}}, {"quantity": "C 1s binding energy from the clean face's vacuum level, in eV", "methods_and_checks": ["Plane-wave PAW DFT in VASP 6.6.1, as the difference of total energies with and without a core hole, corrected on a surface for the hole's periodic images. Each functional takes the same structure, which r²SCAN+rVV10 in our DFT code relaxed, mostly from a learned potential's proposal. Each element's binding energies are tied to one measured line, so the functionals' agreement on their size shows little, and it's their changes between members that test them. The runs have a frozen core, and on our test molecules r²SCAN's 2p shifts of Al, Si, P and S were on average 6 to 7% larger than all-electron PySCF's, by up to 0.6 eV, and some metals' were off by as large a share or more. A small shift whose initial- and final-state parts nearly cancel can be off by a larger one. A member with unlike atoms of an element gives the sort that its note names. Unless the quantity names an element, that atom can be of another element from one member to the next, as the one that binds comes first. Outside metals each face has its own zero, its vacuum level, so a change of binding energy between faces includes that of their potentials, and spectra wouldn't show it as it stands. Members can differ in their site and coverage, and their own records have the known errors."], "members": [{"member": "H₂O", "note": "1s of C in C6H19N3OTa, bonded to 3 H and N; its sort is unchecked against measurements", "r²SCAN": 291.26, "HSE06": 291.29, "PBEsol": 291.23}, {"member": "NH₃", "note": "1s of C in C6H20N4Ta, bonded to 3 H and N; its sort is unchecked against measurements", "r²SCAN": 291.4, "HSE06": 291.43, "PBEsol": 291.37}], "agreement": {"margin": 0.1, "all methods": {"on_each_member's_sign": {"agree": 2, "disagree": 0}, "on_each_pair's_order": {"agree": 1, "disagree": 0}}, "HSE06 against r²SCAN": {"on_each_member's_sign": {"agree": 2, "disagree": 0}, "on_each_pair's_order": {"agree": 1, "disagree": 0}, "mean_difference": 0.03, "mean_absolute_difference_as_percent_of_the_mean_size": 0.0, "mean_absolute_difference_in_changes_between_members_as_percent_of_their_mean_size": 0.0}, "PBEsol against r²SCAN": {"on_each_member's_sign": {"agree": 2, "disagree": 0}, "on_each_pair's_order": {"agree": 1, "disagree": 0}, "mean_difference": -0.03, "mean_absolute_difference_as_percent_of_the_mean_size": 0.0, "mean_absolute_difference_in_changes_between_members_as_percent_of_their_mean_size": 0.0}}}, {"quantity": "shift from the substrate's own line, of a surface atom that the species has changed, in eV", "methods_and_checks": ["Plane-wave PAW DFT in VASP 6.6.1, as the difference of total energies with and without a core hole, corrected on a surface for the hole's periodic images. Each functional takes the same structure, which r²SCAN+rVV10 in our DFT code relaxed, mostly from a learned potential's proposal. Each element's binding energies are tied to one measured line, so the functionals' agreement on their size shows little, and it's their changes between members that test them. The runs have a frozen core, and on our test molecules r²SCAN's 2p shifts of Al, Si, P and S were on average 6 to 7% larger than all-electron PySCF's, by up to 0.6 eV, and some metals' were off by as large a share or more. A small shift whose initial- and final-state parts nearly cancel can be off by a larger one. A member with unlike atoms of an element gives the sort that its note names. Unless the quantity names an element, that atom can be of another element from one member to the next, as the one that binds comes first. Outside metals each face has its own zero, its vacuum level, so a change of binding energy between faces includes that of their potentials, and spectra wouldn't show it as it stands. Members can differ in their site and coverage, and their own records have the known errors."], "members": [{"member": "H₂O", "note": "1s of surface O bonded to Si, and to Ta of the species; its sort is unchecked against measurements", "r²SCAN": -1.28, "HSE06": -1.26, "PBEsol": -1.21}, {"member": "NH₃", "note": "1s of surface O bonded to Si, and to Ta of the species; its sort is unchecked against measurements", "r²SCAN": -1.56, "HSE06": -1.55, "PBEsol": -1.48}], "agreement": {"margin": 0.1, "all methods": {"on_each_member's_sign": {"agree": 2, "disagree": 0}, "on_each_pair's_order": {"agree": 1, "disagree": 0}}, "HSE06 against r²SCAN": {"on_each_member's_sign": {"agree": 2, "disagree": 0}, "on_each_pair's_order": {"agree": 1, "disagree": 0}, "mean_difference": 0.015, "mean_absolute_difference_as_percent_of_the_mean_size": 1.1, "mean_absolute_difference_in_changes_between_members_as_percent_of_their_mean_size": 3.6}, "PBEsol against r²SCAN": {"on_each_member's_sign": {"agree": 2, "disagree": 0}, "on_each_pair's_order": {"agree": 1, "disagree": 0}, "mean_difference": 0.075, "mean_absolute_difference_as_percent_of_the_mean_size": 5.3, "mean_absolute_difference_in_changes_between_members_as_percent_of_their_mean_size": 3.6}}}]}